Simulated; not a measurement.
{"formula": "Na2CaPuCl8", "space_group": "P2/m", "property": "refractive index and optical absorption", "method": {"name": "r²SCAN+rVV10 by independent particles, moved to HSE06's gap, without excitons, local fields, phonons or spin–orbit coupling", "program": "dft", "known_error": "We have no test on magnets, and in our tests on 54 other crystals with direct gaps over 1.2 eV, it missed the refractive index measured below the gap by 3% on average."}, "notes": ["Spin–orbit coupling, which is left out, splits a partly filled f shell, and may change the gap and this spectrum markedly.", "The onsets share the error of HSE06's gap. We have no test on such magnets, and in our tests on four magnetic dioxides of actinides HSE06 missed the measured gap by 0.3 eV on average.", "Coordinates of k are in the reciprocal axes of the conventional cell.", "The remaining notes are on the crystal's structure and ground state.", "A partly filled 5f shell has several states in r²SCAN, and a calculation can end in one that is up to 0.1 eV per atom above the lowest, with another gap and another ranking of the magnetic orders.", "r²SCAN puts the filled 5f levels of plutonium too high and the empty ones too low, so the real gap may be much wider than r²SCAN's, as it was by 1.5 to 2 eV in our tests of three dioxides.", "r²SCAN+rVV10 can choose the wrong magnetic order, or give one to a crystal that really has none."], "caution": "Some of these results are doubtful; see the notes after them.", "values": {"refractive_index_at_long_wavelengths": 1.76, "electronic_permittivity": 3.1, "refractive_index_at_589_nm": 1.86, "refractive_index_at_589_nm_by_polarisation": {"at 44° from c": 1.82, "along b": 1.87, "at 45° from a": 1.9}, "birefringence_at_long_wavelengths": 0.065, "birefringence_at_589_nm": 0.079, "abbe_number": null, "onset_of_direct_absorption_at_1_per_μm_eV": 2.2, "onset_above_band_gap_eV": 0.21, "onset_of_direct_absorption_at_10_per_μm_eV": 4.53, "direct_absorption_at_589_nm_per_μm": 0.3, "efficiency_of_an_ideal_solar_cell_0.5_μm_thick_by_direct_absorption_percent": 17.1}, "structure": {"cell": {"a": 6.119, "b": 8.283, "c": 6.458, "beta": 91.86}, "sites": [["Na", "2i", 0, 0.2368, 0], ["Ca", "1g", 0.5, 0, 0.5], ["Pu", "1h", 0.5, 0.5, 0.5], ["Cl", "2m", 0.2376, 0, 0.1722], ["Cl", "2n", 0.2459, 0.5, 0.171], ["Cl", "4o", 0.2694, 0.265, 0.6529]], "relaxed_in": "r²SCAN+rVV10", "starting_structure": "a calculated one from the Alexandria database"}, "ground_state": {"method": "r²SCAN+rVV10", "program": "dft", "energy_above_hull_meV_per_atom": 39, "magnetic_order": "ferromagnetic", "kind_of_order_is_decided_in_this_method": false}, "notes_on_the_results": {"notes": ["Every transition is moved up by 1.06 eV, which makes the least direct gap 1.99 eV, as in HSE06. That is also its band gap.", "The transition across r²SCAN+rVV10's least direct gap, at the zone-boundary point k = (0.5, 0, 0), is forbidden or nearly so: its Kane energy 2|p|²/m is under 0.01 eV. No transition at that point up to 3.0 eV higher has a mean Kane energy of 1 eV.", "Some polarisation reaches 1 per μm at 2.19 eV, and at 2.29 eV all of them do, a spread of 0.10 eV. The first polarisation lies at 33° from a and the last at 17° from c, 73° apart.", "Up to 9 eV, the mean ε₂, smoothed by 0.1 eV, has 5 peaks, of which the lowest in energy and the most prominent are 0.53 at 2.5 eV, 1.3 at 5.5 eV, 1.9 at 6.6 eV and 3.7 at 8.3 eV.", "Light of 589 nm lies above the direct gap, so the index there is the real part of a complex one, which we haven't tested and which can change fast with the wavelength. The mean index doesn't rise from 656 nm to 486, where it is 1.83 and 1.79, so it has no Abbe number.", "Sunlight (AM1.5G) offers 14.7 mA/cm² above the band gap of 1.99 eV, of which a film 500 nm thick on a mirror, with no reflection at its front, absorbs 11.0. With only the radiative loss of a perfect absorber with that gap, a film's efficiency would be 17.1%. That is as uncertain as the absorption near the edge.", "The shift exceeds the gap that it corrects, so the strength of the absorption near the edge is uncertain. Where that absorption is strong, the index is uncertain too, even at long wavelengths. In a magnet one shift for all transitions is crude, and those within an ion's own shell, which colour many such crystals, are missing. With Pu, spin–orbit coupling could lower the edge by anything from almost nothing to about 1.2 eV, and no value from this spectrum is corrected for that. If p, d or f levels of Pu form a band edge, spin–orbit coupling mixes them, which can brighten a weak or forbidden transition, though not one that parity forbids, and can shrink the spread between polarisations. r²SCAN+rVV10 misplaces the f levels of Pu, so the transitions from or to them are unreliable.", "The remaining notes are on the crystal's structure and ground state.", "The ground state's moments on plutonium are the spins alone, without the orbital moments that spin–orbit coupling brings. The real moments on plutonium, and their order, may be quite different, or they may vanish.", "The magnetic order is undecided, since the lowest states are too close to rank with confidence."]}, "run_times": {"this_property": ["HSE06 single point with band energies, 2 runs (12 atoms, 24 k-points, bands at 5 k-points, spin-polarised): 2.2 to 2.7 min each on 16 vCPUs (AMD EPYC).", "PBEsol+U single point, 2 runs (12 atoms, 8 k-points, spin-polarised): 17 to 24 s each on 4 vCPUs (Intel Xeon).", "PBEsol+U search for the lowest filling of the orbitals (12 atoms, 8 k-points, spin-polarised, light settings): 3.0 min on 4 vCPUs (Intel Xeon).", "r²SCAN+rVV10 single point with independent-particle optics, 2 runs (12 atoms, 120 k-points, spin-polarised): 80 s (1 k-point for the optics, 36 empty bands) and 2.5 min (76 empty bands, k·p interpolation between the k-points) on 16 vCPUs.", "Together these used 2.6 vCPU-hours."]}}